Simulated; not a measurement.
{"formula": "SrRhTeO6", "space_group": "P312", "property": "magnetic ground state among collinear orders", "method": {"name": "r²SCAN", "program": "dft", "known_error": "On insulators without a U in our tests, it told rightly whether a magnet has a net moment or is an antiferromagnet in 124 of 135, missed measured ordered moments by 0.4 μB on average, and gave an order to 9 of 22 that really have none. Its competing phases and elements may have used one too. Put on one zero, their energies agreed within 0.13 meV per atom in nine of ten, but about one magnetic run in fifty ended in another state."}, "notes": ["The moments are spins alone, and a site's is that within a sphere whose radius is about 0.4 of its atom's shortest bond. That holds only a third to three quarters of a 4d or 5d ion's spin.", "The values with spin–orbit coupling rest on a further run, with no atom moved and the spins started along c. All the others leave it out.", "The ground state's two gaps alone don't show whether spin–orbit coupling has inverted the bands.", "The magnetic orders were compared without spin–orbit coupling, which is strong on Rh, and can change which is lowest."], "caution": "Some of these results are doubtful; see the notes after them.", "values": {"magnetic_order": "ferromagnetic", "kind_of_order_is_decided_in_this_method": false, "net_moment_μB_per_formula_unit": 1.0, "magnetisation_T": 0.092, "site_moments_μB": {"Rh": 0.51, "O": [0.13, 0.03, 0.0]}, "with_spin_orbit": {"sizes_of_spin_moments_μB": {"Rh": 0.51}, "net_spin_moment_μB_per_formula_unit": 0.99}, "without_it_on_the_same_k_points": {"sizes_of_spin_moments_μB": {"Rh": 0.51}, "net_spin_moment_μB_per_formula_unit": 1.0}, "list_of_orders_from_another_structure_or_filling": [{"order": "spins opposed in none of the Rh–Rh pairs at 5.18 Å and all at 5.40 Å", "energy_meV_per_magnetic_atom": -0.3}, {"order": "parallel spins", "energy_meV_per_magnetic_atom": 0}, {"order": "spins opposed in half of the Rh–Rh pairs at 5.18 Å and none at 5.40 Å", "energy_meV_per_magnetic_atom": 2.2}, {"order": "spins opposed in all of the Rh–Rh pairs at 5.18 Å and all at 5.40 Å", "energy_meV_per_magnetic_atom": 5.1}]}, "structure": {"cell": {"a": 5.209, "c": 5.4}, "sites": [["Sr", "1a", 0, 0, 0], ["Rh", "1d", "1/3", "2/3", 0.5], ["Te", "1f", "2/3", "1/3", 0.5], ["O", "6l", 0.3778, 0.0073, 0.7012]], "relaxed_in": "r²SCAN", "starting_structure": "a calculated one, made by putting other elements into a structure from the Materials Project or the Crystallography Open Database and relaxing it with the learned potential PET-OMat"}, "ground_state": {"method": "r²SCAN", "program": "dft", "energy_above_hull_meV_per_atom": 9}, "notes_on_the_results": {"notes": ["By their coarse meshes of k-points, the list's energies can be several meV off.", "The runs in the list of orders had another structure, spin state or filling of the orbitals than the ground state, so their energies don't measure the coupling of its spins.", "The magnetic order is undecided, since the lowest states are too close to rank with confidence. One of them has opposed spins and no net moment, and the values are for another.", "No state is clearly lower than this one, of those found from 12 collinear starts. The list's distances and energies, per Rh, are from rougher runs with fewer k-points, on one structure close to the final one. With the two compared states relaxed and with the full k-points, the best other state lies 0.3 meV per Rh lower. That is so slight that parallel spins are shown by convention. In the rougher runs, an opposed order at +2.2 meV per Rh has a gap in r²SCAN that is 0.13 eV wider than parallel spins'. The list leaves out further states, from +5.7 up.", "Parallel spins gain 82 meV per Rh on leaving the crystal's symmetry, under which the electrons share a degenerate level's orbitals equally. That comes from filling some of those orbitals rather than others, together with the distortion, and mostly from the filling if the atoms hardly move.", "A distortion to a lower symmetry strains the crystal by up to 1.4% and shifts atoms by up to 0.05 Å, which is averaged out in the structure that is given. Before that averaging, Rh has 6 O (2 at 1.94 and 4 at 2.02 Å).", "Without a U, the gap in r²SCAN of a compound with moments on an open d shell can be several times too narrow."]}}